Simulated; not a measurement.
{"formula": "Na3Tb2TmS6", "space_group": "C2/m", "property": "refractive index and optical absorption", "method": {"name": "r²SCAN by independent particles, moved to HSE06's gap, without excitons, local fields, phonons or spin–orbit coupling", "program": "our DFT code", "known_error": "We have no test with 4f electrons held in the core, and in our tests on 54 other crystals with direct gaps over 1.2 eV, it missed the refractive index measured below the gap by 3% on average."}, "notes": ["The 4f electrons of Tb and Tm are held in the core, so every transition from or to them is missing, and the real crystal can absorb light below these onsets.", "The onsets share the error of HSE06's gap. In our tests on six semiconductors with 4f electrons in the core, HSE06's gap was narrower than the measured one, mostly an edge of absorption, by 0.35 eV on average and by up to 0.6.", "Coordinates of k are in the reciprocal axes of the conventional cell.", "The remaining notes are on the crystal's structure and ground state.", "Tb and Tm are calculated as trivalent, with their 4f electrons held in the core, so those moments and levels are left out. Their PAW files are pslibrary's, regenerated with an added f projector that was set by agreement with VASP.", "Tm's empty 4f level may really lie below the conduction band, and narrow the gap.", "The gap in r²SCAN is usually too narrow, unless a real 4f level lies inside it."], "structure": {"cell": {"a": 6.867, "b": 11.895, "c": 7.001, "beta": 109.09}, "sites": [["Na", "2a", 0, 0, 0], ["Na", "4g", 0, 0.3332, 0], ["Tb", "4h", 0, 0.1666, 0.5], ["Tm", "2d", 0, 0.5, 0.5], ["S", "4i", 0.2473, 0, 0.7276], ["S", "8j", 0.2403, 0.3356, 0.728]], "relaxed_in": "r²SCAN", "starting_structure": "a calculated one from the Alexandria database"}, "values": {"refractive_index_at_long_wavelengths": 2.22, "electronic_permittivity": 4.91, "refractive_index_at_589_nm": 2.32, "refractive_index_at_589_nm_by_polarisation": {"perpendicular to the ab plane": 2.22, "along a": 2.37, "along b": 2.37}, "birefringence_at_long_wavelengths": 0.115, "birefringence_at_589_nm": 0.143, "abbe_number": 16, "onset_of_direct_absorption_at_1_per_μm_eV": 4.02, "onset_above_band_gap_eV": 0.82, "onset_of_direct_absorption_at_10_per_μm_eV": 4.08, "direct_absorption_at_589_nm_per_μm": 0, "efficiency_of_an_ideal_solar_cell_0.5_μm_thick_by_direct_absorption_percent": 0.0}, "ground_state": {"method": "r²SCAN", "program": "our DFT code", "energy_above_hull_meV_per_atom": 1, "magnetic_order_without_4f_moments": "none"}, "notes_on_the_results": {"notes": ["Every transition is moved up by 0.56 eV, which makes the least direct gap 3.59 eV, as in HSE06. The band gap in HSE06 is 3.20 eV, and without phonons nothing is absorbed between the two.", "The transition across r²SCAN's least direct gap, at a point near k = (0, 0.85, 0), is forbidden or nearly so: its Kane energy 2|p|²/m is under 0.01 eV. The first transition at that point whose mean Kane energy is 1 eV or more lies 0.58 eV higher.", "Direct absorption that is under 1 per μm, but can still matter in a thick piece, begins at the least direct gap of 3.59 eV.", "The polarisations' onsets lie close together: their spread, from where one reaches 1 per μm to where all do, is 0.03 eV.", "Up to 11 eV, the mean ε₂, smoothed by 0.1 eV, has peaks of 8.9 at 4.6 eV and 9.5 at 7.4 eV."]}, "run_times": {"this_property": ["Our DFT code, HSE06 single point with band energies (12 atoms, 36 k-points, bands at 4 k-points): 1.7 min on 16 vCPUs (Intel Xeon).", "Our DFT code, r²SCAN single point with independent-particle optics (12 atoms, 4×4×4 k-mesh, 114 bands, k·p interpolation between the k-points): 3.1 min on 4 vCPUs (Intel Xeon).", "Our DFT code, r²SCAN single point with independent-particle optics (12 atoms, 4×4×4 k-mesh, 1 k-point for the optics, 39 empty bands): 27 s on 4 vCPUs (Intel Xeon).", "Together these used 42 vCPU-minutes."]}}